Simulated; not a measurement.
{"formula": "CdS", "space_group": "P6_3mc", "property": "point defect", "of": {"defect": "S vacancy"}, "method": {"name": "HSE06 supercell at one k-point, with the atoms relaxed from where r²SCAN+rVV10 left them after a search in PBEsol, and corrected for its size, with r²SCAN+rVV10's changes of energy in a larger supercell of 96 atoms", "program": "VASP 6.6.1, with our DFT code for the band gap and the permittivities, and pydefect 0.10.1 for the correction", "known_error": "Seven anion vacancies' levels were 0.5 eV from measured ones on average; those tests had no larger supercell and no relaxation in the hybrid."}, "notes": ["Charges from +2 to 0 were calculated, in a supercell of 48 atoms whose images lie 10.7 Å apart. There, at one mean-value k-point, away from Γ, VASP relaxed seven defect structures with PBEsol, and then, with r²SCAN+rVV10, the best at each charge that the defect held. A relaxation stops, often at its first step in the second functional, once it is predicted to gain under 4 meV more in the first or 8 meV in the second, and that gain is counted. One that runs out of steps may have up to 50 meV left. The size correction (after Kumagai and Oba) uses a static permittivity of 8.5 to 9.1 by axis.", "VASP then relaxed the perfect cell and four of the defect's structures in HSE06, on the same lattice but without dispersion forces. The perfect cell's atoms hardly moved. The valence-band top is the perfect cell's highest level, moved by r²SCAN's step from its k-point to the true top, and the gap of 2.2 eV is HSE06's by our DFT code.", "The remaining notes are on the crystal's structure and ground state.", "The gap in r²SCAN+rVV10 is typically 20 to 30% too narrow, by our tests."], "caution": "Some of these results are doubtful; see the notes after them.", "values": {"host_band_gap_eV": 2.23, "stable_charges": [2, 0], "further_charges_may_be_stable": true, "transition_levels": [{"charges": "+2/0", "above_valence_band_eV": 1.29, "below_conduction_band_eV": 0.94}]}, "structure": {"cell": {"a": 4.145, "c": 6.733}, "sites": [["Cd", "2b", "1/3", "2/3", 0], ["S", "2b", "1/3", "2/3", 0.377]], "relaxed_in": "r²SCAN+rVV10", "starting_structure": "a measured one from the Crystallography Open Database"}, "ground_state": {"method": "r²SCAN+rVV10", "program": "our DFT code", "energy_above_hull_meV_per_atom": 0, "magnetic_order": "none"}, "notes_on_the_results": {"notes": ["With r²SCAN+rVV10, VASP also relaxed the states that are stable or nearly so in a larger supercell, of 96 atoms whose images lie 13.5 Å apart, and corrected them likewise. That changed their energies by +0.01 eV at +2, 0.00 eV at +1 and −0.07 eV at 0. HSE06 wasn't run in that cell, and its energies at those charges are given the same changes.", "As the Fermi level rises through the gap, the defect's charge goes from +2 to 0. (+2/0) lies 1.29 eV above the valence-band top and 0.94 eV below the conduction-band bottom. It takes more than one electron at once (negative U), and there the charge +1 lies 0.52 eV higher. No negative state was found to be stable in the gap.", "Counting from the valence-band top, the study from r²SCAN+rVV10's energies, in the same gap, has (+2/0) at 1.06 eV.", "At a charge of +2, its 4 nearest Cd (at first 2.53 Å away) move about 0.6 Å outwards. At a charge of 0, its 4 nearest Cd (at first 2.53 Å away) move by up to 0.5 Å outwards and 0.6 Å inwards.", "The defect's own relaxation in HSE06 gained 0.00 eV at +2, 0.00 eV at +1 and 0.02 eV at 0.", "No run was made at a negative charge, since the search stops where PBEsol shows no level of the defect's own for more electrons, so such a state isn't ruled out."]}, "run_times": {"this_property": ["Our DFT code, r²SCAN single point, 2 runs (4 atoms): 6 s (144 k-points) and 8 s (486 k-points) on 4 vCPUs (AMD EPYC).", "Our DFT code, r²SCAN single point with band energies, 3 runs (4 atoms): from 5 s (144 k-points, bands at 3 k-points) to 6 s (245 k-points, bands at 4 k-points) on 4 vCPUs (AMD EPYC), summing to 17 s.", "Our DFT code, HSE06 single point (4 atoms, 144 k-points): 10 s on 16 vCPUs (AMD EPYC).", "Our DFT code, r²SCAN DFPT Γ-point phonons, permittivity and Born charges with their ground state (4 atoms, 196 k-points, 600-point k-mesh for the density and further k-points of its own for the field's response): 61 s on 4 vCPUs (AMD EPYC).", "pydefect, finite-size charge corrections, 14 runs: 2 to 3 s each on 4 vCPUs, summing to 30 s.", "Its runs, timed or not, include those on the perfect crystal, and the semilocal search for the defect's structures."]}}